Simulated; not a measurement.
{"formula": "TlBiSnS3", "space_group": "P2_1/m", "property": "refractive index and optical absorption", "method": {"name": "r²SCAN+rVV10 by independent particles, moved to HSE06's gap, without excitons, local fields, phonons or spin–orbit coupling", "program": "dft", "known_error": "In our tests on 54 crystals with direct gaps over 1.2 eV, it missed the refractive index measured below the gap by 3% on average, while Abbe numbers were about a quarter too high, and absorption near the edge was often only half the measured."}, "notes": ["Local fields would lower the index and the absorption most for light polarised perpendicular to its layers. In our tests on four layered semiconductors, that index less the one within the layers was 0.2 to 0.6 too high, so a large birefringence may be half the real one, and a small one many times too small or of the wrong sign. If p, d or f levels of Tl and Bi form a band edge, spin–orbit coupling mixes them, which can shrink the spread between polarisations.", "The onsets share the error of HSE06's gap. In our tests on 56 compounds of Tl, Pb or Bi, HSE06 without spin–orbit coupling missed the measured gap by 0.5 eV on average, and was usually too wide.", "Coordinates of k are in the reciprocal axes of the conventional cell.", "The remaining notes are on the crystal's structure and ground state.", "The ground state's two gaps alone don't show whether spin–orbit coupling has inverted the bands.", "Without spin–orbit coupling, the gap in r²SCAN+rVV10 of a compound of Pb, Bi or Po can be far wider than the real one, as it is in PbTe and Bi₂Te₃.", "With spin–orbit coupling a gap in r²SCAN+rVV10 is usually too narrow, unless the bands are inverted, so it needn't be nearer the real one than the gap without."], "caution": "Some of these results are doubtful; see the notes after them.", "structure": {"cell": {"a": 8.095, "b": 4.074, "c": 9.478, "beta": 94.88}, "sites": [["Tl", "2e", 0.0894, 0.25, 0.1841], ["Bi", "2e", 0.4043, 0.25, 0.833], ["Sn", "2e", 0.7434, 0.25, 0.512], ["S", "2e", 0.139, 0.25, 0.6386], ["S", "2e", 0.4768, 0.25, 0.3364], ["S", "2e", 0.7311, 0.25, 0.0029]], "relaxed_in": "r²SCAN+rVV10", "starting_structure": "a calculated one from the Alexandria database"}, "values": {"refractive_index_at_long_wavelengths": 3.57, "electronic_permittivity": 12.7, "refractive_index_at_589_nm": 4.63, "refractive_index_at_589_nm_by_polarisation": {"at 23° from c": 4.35, "at 19° from a": 4.65, "along b": 4.89}, "birefringence_at_long_wavelengths": 0.218, "birefringence_at_589_nm": 0.544, "abbe_number": null, "onset_of_direct_absorption_at_1_per_μm_eV": 1.53, "onset_above_band_gap_eV": 0.34, "onset_of_direct_absorption_at_10_per_μm_eV": 1.99, "direct_absorption_at_589_nm_per_μm": 16, "efficiency_of_an_ideal_solar_cell_0.5_μm_thick_by_direct_absorption_percent": 24.2}, "ground_state": {"method": "r²SCAN+rVV10", "program": "dft", "energy_above_hull_meV_per_atom": 14, "magnetic_order": "none"}, "notes_on_the_results": {"notes": ["Every transition is moved up by 0.25 eV, which makes the least direct gap 1.38 eV, as in HSE06. The band gap in HSE06 is 1.19 eV, and without phonons nothing is absorbed between the two.", "The transition across r²SCAN+rVV10's least direct gap, at a point near k = (0.5, 0.42, −0.5), is allowed: its Kane energy 2|p|²/m is 1.43 eV, as a mean over polarisations.", "Some polarisation reaches 1 per μm at 1.41 eV, and at 1.71 eV all of them do, a spread of 0.30 eV. The first polarisation lies along b and the last at 39° from a, 90° apart.", "Up to 8 eV, the mean ε₂, smoothed by 0.1 eV, has a peak of 25 at 3.6 eV.", "Light of 589 nm lies above the direct gap, so the index there is the real part of a complex one, which we haven't tested and which can change fast with the wavelength. The mean index rises by 0.0054 from 656 to 486 nm, for an Abbe number of 668.7, which doesn't count, since the crystal absorbs at or near those wavelengths.", "Sunlight (AM1.5G) offers 40.5 mA/cm² above the band gap of 1.19 eV, of which a film 500 nm thick on a mirror, with no reflection at its front, absorbs 29.6 by direct transitions. With only the radiative loss of a perfect absorber with that gap, a film's efficiency would be 24.2%.", "Spin–orbit coupling, which is left out, narrows the least direct gap by 0.32 eV, and may move the onsets by as much. A solar cell's efficiency could be far from this one."]}, "run_times": {"this_property": ["HSE06 single point with band energies (12 atoms, 72 k-points, bands at 9 k-points): 25 s on 16 vCPUs (AMD EPYC).", "r²SCAN+rVV10 single point with independent-particle optics (12 atoms, 60 k-points, 30-point k-mesh for the optics, 117 bands, k·p interpolation between the k-points): 77 s on 4 vCPUs (Intel Xeon).", "r²SCAN+rVV10 single point with independent-particle optics (12 atoms, 60 k-points, 1 k-point for the optics, 19 empty bands): 49 s on 4 vCPUs (Intel Xeon).", "Together these used 15 vCPU-minutes."]}}